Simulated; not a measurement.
{"formula": "AgInSeS", "space_group": "Cc", "property": "point defect", "of": {"defect": "N on Se's site"}, "method": {"name": "HSE06 supercell at one k-point, with the atoms held where r²SCAN+rVV10 left them after a search in PBEsol, and corrected for its size", "program": "VASP 6.6.1, with our DFT code for the band gap and the permittivities, and pydefect 0.10.1 for the correction", "known_error": "Only two deep acceptors' levels were checked, which were 0.06 and 0.13 eV deeper than measured."}, "notes": ["Charges from +1 to −1 were calculated, in a supercell of 48 atoms whose images lie 11.1 Å apart. There, at one mean-value k-point, away from Γ, VASP relaxed six defect structures with PBEsol, and then, with r²SCAN+rVV10, the best at each charge that the defect held. A relaxation stops, often at its first step in the second functional, once it is predicted to gain under 4 meV more in the first or 8 meV in the second, and that gain is counted. One that runs out of steps may have up to 50 meV left. The size correction (after Kumagai and Oba) uses a static permittivity of 10.2 to 11.0 by axis.", "Only the nearest neighbours are listed, so longer bonds may be left out.", "The remaining notes are on the crystal's structure and ground state.", "r²SCAN+rVV10 puts Cu's and Ag's filled d levels too high, so such a compound's gap is typically 0.6 to 1.1 eV too narrow, and can close."], "caution": "Some of these results are doubtful; see the notes after them.", "structure": {"cell": {"a": 8.453, "b": 8.481, "c": 7.111, "beta": 126.01}, "sites": [["Ag", "4a", 0, 0.1519, 0], ["In", "4a", 0.0113, 0.3753, 0.504], ["Se", "4a", 0.1328, 0.1187, 0.746], ["S", "4a", 0.1329, 0.3884, 0.2602]], "relaxed_in": "r²SCAN+rVV10", "starting_structure": "a calculated one from the Open Quantum Materials Database"}, "values": {"host_band_gap_eV": 1.22, "stable_charges": [0, -1], "transition_levels": [{"charges": "0/-1", "above_valence_band_eV": 0.36, "below_conduction_band_eV": 0.86}]}, "ground_state": {"method": "r²SCAN+rVV10", "program": "our DFT code", "energy_above_hull_meV_per_atom": 5, "magnetic_order": "none"}, "notes_on_the_results": {"notes": ["VASP then ran HSE06 on two of the defect's structures and on the perfect cell, with the atoms held. Those are the states that were stable in r²SCAN or might become so, and the hybrid hasn't tested any other charge. The valence-band top is the perfect cell's highest level, moved by r²SCAN's step from its k-point to the true top, and the gap of 1.2 eV is HSE06's by our DFT code.", "As the Fermi level rises through the gap, the defect's charge goes from 0 to −1. (0/−1) lies 0.36 eV above the valence-band top and 0.86 eV below the conduction-band bottom. No positive state was found to be stable in the gap.", "Counting from the valence-band top, the study from r²SCAN+rVV10's energies, in the same gap, has (0/−1) at 0.48 eV.", "At a charge of −1, it has 2 In at 2.09 Å and 2 Ag at 2.22 Å, where Se had 2 In at 2.59 Å and 2 Ag at 2.64 to 2.70 Å, and lies 0.3 Å off the site, and one Ag atom has moved 0.8 Å towards the defect's site. At a charge of 0, with one unpaired electron and 48% of the atoms' spin on one N, it has 2 In at 2.13 Å and 2 Ag at 2.21 Å, where Se had 2 In at 2.59 Å and 2 Ag at 2.64 to 2.70 Å, and lies 0.3 Å off the site, and one Ag atom has moved 0.8 Å towards the defect's site.", "At a charge of +1 at least one starting structure didn't settle, or rearranged the whole cell, and is left out."]}, "run_times": {"this_property": ["Our DFT code, r²SCAN single point, 2 runs (8 atoms): 11 s (48 k-points) and 23 s (200 k-points) on 4 vCPUs (AMD EPYC).", "Our DFT code, r²SCAN single point with band energies (8 atoms, 120 k-points, bands at 172 k-points): 20 s on 16 vCPUs (AMD EPYC).", "Our DFT code, r²SCAN single point with band energies, 2 runs (8 atoms): 12 s (100 k-points, bands at 4 k-points) and 19 s (120 k-points, bands at 5 k-points) on 4 vCPUs (AMD EPYC).", "Our DFT code, HSE06 single point with band energies (8 atoms, 75 k-points, bands at 1 k-point): 78 s on 16 vCPUs (AMD EPYC).", "Our DFT code, r²SCAN DFPT Γ-point phonons, permittivity and Born charges with their ground state (8 atoms, 200 k-points, further k-points of its own for the field's response): 2.6 min on 16 vCPUs (AMD EPYC).", "pydefect, finite-size charge corrections, 11 runs: 2 to 4 s each on 4 vCPUs, summing to 27 s.", "Its runs, timed or not, include those on the perfect crystal, and the semilocal search for the defect's structures."]}}